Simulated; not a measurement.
{"formula": "Ba8SrPd4", "space_group": "C2/m", "property": "magnetic moments under pressure", "method": {"name": "r²SCAN, from cells of slightly less and more volume with the shape and atoms relaxed, at 0 K", "program": "dft", "known_error": "In our tests of r²SCAN on three strongly magnetic metals, the net moment's fall with pressure was within 12% of the measured one in two of them, but three times too small in YFe₂, and in 29 crystals whose d ln m/d ln V was 1 or more, another meta-GGA found no magnetic order in half, and typically differed by a factor of two in the rest."}, "caution": "The crystal's structure or ground state is in some doubt; see the notes after the results.", "structure": {"cell": {"a": 22.675, "b": 4.626, "c": 15.524, "beta": 131.75}, "sites": [["Ba", "4i", 0.0402, 0, 0.7361], ["Ba", "4i", 0.2933, 0, 0.9325], ["Ba", "4i", 0.3366, 0, 0.6563], ["Ba", "4i", 0.3606, 0, 0.4014], ["Sr", "2a", 0, 0, 0], ["Pd", "4i", 0.1478, 0, 0.4678], ["Pd", "4i", 0.335, 0, 0.1735]], "relaxed_in": "r²SCAN", "starting_structure": "a calculated one from the Alexandria database"}, "values": {"log_moment_slope_with_log_volume": -3.64, "hydrostatic_bulk_modulus_GPa": 15.4}, "ground_state": {"method": "r²SCAN", "program": "dft", "energy_above_hull_meV_per_atom": 22, "magnetic_order": "ferromagnetic", "kind_of_order_is_decided_in_this_method": false}, "notes_on_the_results": {"notes": ["With 2% less and more volume (steps of 0.02 in ln V), and the shape and atoms relaxed, in the same magnetic order, the pressure changes by +0.32 and −0.30 GPa, which is a bulk modulus of 15.4 GPa. Each 1% of volume changes a by 0.36%, b by 0.29% and c by 0.46%, and the angles too.", "The integral of the spin density's size, which is 0.10 μB per atom, changes by +8.82% when squeezed and by −5.73% when stretched, so d ln m/d ln V is −3.64. The net moment changes by +0.049 and −0.023 μB per formula unit.", "The remaining notes are on the crystal's structure and ground state.", "The magnetic order is undecided, since no order with opposed spins was tried. DFT often gives a metal weak moments that the real one lacks, so this one's may not be real."]}, "run_times": {"this_property": ["r²SCAN relaxation in a fixed cell, 9 runs (13 atoms, 180 k-points, spin-polarised): from 2.0 min (2 steps) to 10 min (3 steps) on 16 vCPUs, summing to 59 min."]}}